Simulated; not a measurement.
{"formula": "AgZn4Al2", "space_group": "R-3m", "property": "plasma frequency and Fermi velocity", "method": {"name": "r²SCAN", "program": "The DFT code and BoltzTraP2 26.3.1", "known_error": "In our tests on 28 metals, its plasma frequencies missed the measured ones by 13% in the median and were mostly too high, most of all in the magnets Fe and FeSn, at 1.7 and 2.6 times the measured."}, "notes": ["BoltzTraP2 interpolated the bands from 4296 irreducible k-points. The sums over the Fermi surface are at 300 K, without spin–orbit coupling. The plasma frequency is Drude's, unscreened. All electrons are taken to have one mean free path λ, which isn't calculated. Correlations that make electrons heavier are left out."], "structure": {"cell": {"a": 2.795, "c": 49.478}, "sites": [["Ag", "3a", 0, 0, 0], ["Zn", "6c", 0, 0, 0.1447], ["Zn", "6c", 0, 0, 0.2876], ["Al", "6c", 0, 0, 0.2344]], "relaxed_in": "r²SCAN", "starting_structure": "a calculated one from the Alexandria database"}, "values": {"plasma_frequency_eV": 8.47, "rms_fermi_velocity_1e5_m_per_s": 12.2, "resistivity_times_mean_free_path_1e-16_ohm_m2": 8.83, "lowest_plasma_frequency_eV": 8.11, "highest_plasma_frequency_eV": 9.16, "resistivity_times_mean_free_path_along_best_axis_1e-16_ohm_m2": 8.72, "resistivity_times_mean_free_path_along_worst_axis_1e-16_ohm_m2": 9.05}, "ground_state": {"method": "r²SCAN", "program": "dft", "energy_above_hull_meV_per_atom": 121, "magnetic_order": "none"}, "notes_on_the_results": {"notes": ["The plasma frequency is 8.11 eV in the ab plane and 9.16 along c, with a root mean square of 8.47. On their own k-mesh, these sums have 0.30 states per eV and atom at the Fermi level.", "The resistivity times λ is 8.72 × 10⁻¹⁶ Ω m² in the ab plane and 9.05 along c, with a harmonic mean of 8.83."]}, "run_times": {"this_property": ["r²SCAN single point with band energies, 2 runs (7 atoms, 392 k-points): 11 s (bands at 70 k-points) and 18 s (bands at 228 k-points) on 4 vCPUs (Intel Xeon).", "r²SCAN single point with band energies, 11 runs (7 atoms, 392 k-points): from 7 s (bands at 320 k-points) to 25 s (bands at 1,074 k-points) on 16 vCPUs, summing to 2.5 min.", "BoltzTraP2, band interpolation and Boltzmann transport, 4 runs (7 atoms, 5 bands): from 12 s (70 irreducible k-points) to 29 s (1,500 irreducible k-points) on 4 vCPUs (AMD EPYC), summing to 70 s.", "BoltzTraP2, band interpolation and Boltzmann transport (7 atoms, 5 bands, 4,296 irreducible k-points): 83 s on 32 vCPUs (AMD EPYC).", "Together these used 91 vCPU-minutes."]}}